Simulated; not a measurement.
{"formula": "NaAgP2O6", "space_group": "C2/c", "property": "band gap", "method": {"name": "HSE06, without phonons or spin–orbit coupling, but for the values that name the coupling", "program": "dft", "known_error": "In our tests on crystals other than halides to which it gave 4 to 6 eV, HSE06 missed 14 measured band gaps by 0.4 eV on average, nearly always too narrow, and 28 edges of absorption by as much, either way."}, "notes": ["Coordinates of k are in the reciprocal axes of the conventional cell."], "structure": {"cell": {"a": 10.378, "b": 10.295, "c": 4.67, "beta": 95.71}, "sites": [["Na", "4e", 0, 0.213, 0.25], ["Ag", "4e", 0, 0.5966, 0.25], ["P", "8f", 0.2162, 0.0876, 0.7778], ["O", "8f", 0.1321, 0.1983, 0.6823], ["O", "8f", 0.1398, 0.3993, 0.204], ["O", "8f", 0.1717, 0.0394, 0.0828]], "relaxed_in": "r²SCAN", "starting_structure": "a calculated one from the Alexandria database"}, "values": {"band_gap_eV": 4.61, "gap_type": "indirect", "valence_top_at": "zone-boundary point k = (1, 0, 0)", "conduction_bottom_at": "Γ", "least_direct_gap_eV": 4.89, "least_direct_gap_at": "Γ", "band_gap_with_spin_orbit_eV": 4.55}, "ground_state": {"method": "r²SCAN", "program": "dft", "energy_above_hull_meV_per_atom": 24, "band_gap_eV": 3.24, "magnetic_order": "none"}, "notes_on_the_results": {"notes": ["The gap with spin–orbit coupling is HSE06's, less the 0.06 eV that the coupling takes from the gap in r²SCAN on this structure."]}, "run_times": {"this_property": ["HSE06 single point with band energies (20 atoms, 30 k-points, bands at 4 k-points): 11 s on 16 vCPUs (AMD EPYC).", "r²SCAN+SOC single point with band energies (20 atoms, 40 k-points, with a search for the band edges over many further k-points): 23 s on 16 vCPUs (Intel Xeon).", "Together these used 9.1 vCPU-minutes.", "Of these, the runs added for a study of the band edges with spin–orbit coupling (methods run: r²SCAN+SOC) used 6.1 vCPU-minutes.", "A calculation may also rest on runs that weren't added for it."]}}